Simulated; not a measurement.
{"formula": "LaNiSn2", "space_group": "Cmcm", "property": "Mössbauer parameters", "of": {"nucleus": "119Sn"}, "method": {"name": "r²SCAN", "program": "dft", "known_error": "In our tests its isomer shifts missed 27 measured ones by 0.12 mm/s on average, and its splittings were typically a quarter off, and too large for tin(II)."}, "notes": ["The parameters are for atoms at rest. The splitting has the sign of eQVzz, for the excited nucleus's tabulated quadrupole moment Q of −132 mb (Stone, IAEA, INDC(NDS)-0833, 2021). A site's number counts its element's sites in the structure's order.", "The isomer shift is against CaSnO₃ or SnO₂, from the density at the nucleus by a straight line that is fitted to measured shifts. How well it ranks similar crystals hasn't been tested.", "Spin–orbit coupling is left out, which can move the gradients at and beside Sn. In our tests it moved some heavy elements' by next to nothing, and Bi's in Bi₂Se₃ by over half."], "values": {"sites": {"Sn1": {"isomer_shift_mm_per_s": 1.9, "quadrupole_splitting_mm_per_s": -0.88, "Vzz_1e21_V_per_m2": 10.2, "asymmetry": 0.46, "Vzz_axis": "along c"}, "Sn2": {"isomer_shift_mm_per_s": 1.71, "quadrupole_splitting_mm_per_s": 1.19, "Vzz_1e21_V_per_m2": -14.3, "asymmetry": 0.05, "Vzz_axis": "along b"}}, "mean_isomer_shift_mm_per_s": 1.8}, "structure": {"cell": {"a": 4.53, "b": 18.29, "c": 4.549}, "sites": [["La", "4c", 0, 0.1097, 0.25], ["Ni", "4c", 0, 0.3172, 0.25], ["Sn", "4c", 0, 0.453, 0.25], ["Sn", "4c", 0, 0.7496, 0.25]], "relaxed_in": "r²SCAN", "starting_structure": "a calculated one from the Materials Project"}, "ground_state": {"method": "r²SCAN", "program": "dft", "energy_above_hull_meV_per_atom": 0, "magnetic_order": "none"}, "notes_on_the_results": {"notes": ["By Löwdin's projections, Sn1's valence shell holds 1.37 s and 2.92 p electrons, of which the p orbital along the axis of Vzz holds 0.86 electrons, and the two across it 1.03 each on average; Sn2's valence shell holds 1.39 s and 2.91 p electrons, of which the p orbital along the axis of Vzz holds 1.11 electrons, and the two across it 0.90 each on average. These counts move charge from anions to cations, so they compare only between sites with like neighbours, and to about 0.03 electron. They can explain a change of tens of percent in a gradient, but no smaller one. In a few test crystals an s electron was worth about +3.6 mm/s of shift, and a p electron −0.4."]}, "run_times": {"this_property": ["r²SCAN single point with electric field gradients, 2 runs (8 atoms): 28 s (1,050 k-points) and 37 s (2,160 k-points) on 16 vCPUs.", "r²SCAN single point (8 atoms, 540 k-points): 50 s on 4 vCPUs (AMD EPYC).", "Together these used 21 vCPU-minutes."]}}